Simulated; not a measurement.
{"formula": "GdCuSb2", "space_group": "P4/nmm", "property": "electric field gradients and quadrupole couplings", "method": {"name": "r²SCAN", "program": "dft", "known_error": "In our tests on 74 crystals, none a known magnet or with a U, 83 quadrupole couplings lay typically 10% from the measured ones, but small ones can be far off, and in four salts with nearly degenerate d orbitals Fe's Mössbauer splittings were mostly 1.6 to 3 times too large."}, "notes": ["Spin–orbit coupling is left out, which can move the gradients at and beside Gd and Sb. In our tests it moved some heavy elements' by next to nothing, and Bi's in Bi₂Se₃ by over half.", "The gradients are those of the magnetic state, whose order, uneven filling of the orbitals or slight distortion can give a site a gradient or an asymmetry that the structure's symmetry forbids.", "The remaining notes are on the crystal's structure and ground state.", "r²SCAN can choose the wrong magnetic order in a metal."], "caution": "Some of these results are doubtful; see the notes after them.", "structure": {"origin_choice": 2, "cell": {"a": 4.284, "c": 10.089}, "sites": [["Gd", "2c", 0.25, 0.25, 0.2522], ["Cu", "2a", 0.75, 0.25, 0], ["Sb", "2b", 0.75, 0.25, 0.5], ["Sb", "2c", 0.25, 0.25, 0.845]], "relaxed_in": "r²SCAN", "starting_structure": "a calculated one from the Materials Project"}, "values": {"sites": null}, "ground_state": {"method": "r²SCAN", "program": "dft", "energy_above_hull_meV_per_atom": 0, "magnetic_order": "antiferromagnetic", "kind_of_order_is_decided_in_this_method": false}, "notes_on_the_results": {"notes": ["The gradients are for atoms at rest. Vzz is the tensor's principal value of largest size, in 10²¹ V/m², and η its asymmetry. C_Q is the size of eQVzz/h, for ⁶³Cu, which has spin 3/2 and Q = −220 mb (Stone, IAEA, INDC(NDS)-0833, 2021). A site's number counts its element's sites in the structure's order. None is given as a value, since a gradient at Cu didn't settle.", "The gradient at Cu didn't settle, since its Vzz of about −0.02 changes by 0.04 on a coarser mesh of k-points.", "Vzz at other sites: Gd +1.29, Sb1 −36.4, Sb2 +4.52.", "At another element's site that isn't called unsure, a coarser mesh of k-points may change the gradient by up to a quarter, or by 0.04 × 10²¹ V/m² where it is small.", "The remaining notes are on the crystal's structure and ground state.", "The magnetic order is undecided, since the lowest states are too close to rank with confidence."]}, "run_times": {"this_property": ["r²SCAN single point with electric field gradients, 2 runs (16 atoms, spin-polarised): 55 s (240 k-points) and 74 s (512 k-points) on 16 vCPUs (AMD EPYC)."]}}